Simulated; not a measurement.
{"formula": "CsAgThTe3", "space_group": "Cmcm", "property": "orbital make-up of the electronic states", "method": {"name": "r²SCAN+rVV10, with Löwdin's projections of the states", "program": "our DFT code", "known_error": "In our tests on 61 crystals, our DFT code and VASP agreed within 0.05 eV on a centre and 1 point on a share nine times in ten, but another choice of orbitals often changes a share by 10 to 60% of itself, and typically moves a centre by 0.1 eV, or by 0.3 for an early metal's d and 0.7 for a metal's p."}, "notes": ["Our DFT code projects the states on free atoms' orbitals, made orthogonal by Löwdin's method, and our own script averages over energy, so counts and shares are approximate.", "A shell's centre is the mean energy of the middle 80% of its filled states, over all its element's atoms, and its marks are the means around their 10% and 90% points. Its count includes its share of the bonds, so a formally empty shell has one too.", "Energies are from the valence-band top, and states are counted down to −12 eV, or −17 for Cs 5p, Th 6d, Te 5s and Te 5p. A shell may have gaps between its marks, so its centre is a mean and needn't be a level. Weight in a distant band can pull a mark far out, and the centre too.", "The shares of the highest filled and the lowest empty state are means over any states that are degenerate with them. Those within 0.3 eV can differ, since a flatter band nearby can outweigh that state.", "In reality the 5f states of Th are much changed by spin–orbit coupling and by correlation, which are left out, so their figures are only a rough guide.", "The rest of the states lies in shells that aren't named, such as most elements' outer s, or in no orbital, as between the atoms. Most metals' empty p shells aren't projected on, so their neighbours' counts and shares take in part of that weight.", "The empty d shell of Cs isn't projected on, so the other atoms' shares take in part of that weight.", "The d shell of Th is wide enough to take in part of the neighbours' states, so its weight in the filled states can be too high.", "The f shell of Th is empty in the free atom, so its count is mixed in from other states, and its weight in the filled states depends much on the projection.", "r²SCAN puts the empty f levels of Th too low, so their share of the lowest empty states can be too high.", "These states are calculated without spin–orbit coupling, which would split Cs 5p, Te 5p, Th 5f and Th 6d.", "The remaining notes are on the crystal's structure and ground state.", "r²SCAN+rVV10 puts Cu's and Ag's filled d levels too high, so such a compound's gap is typically 0.6 to 1.1 eV too narrow, and can close.", "With spin–orbit coupling a gap in r²SCAN+rVV10 is usually too narrow, so it needn't be nearer the real one than the gap without."], "structure": {"cell": {"a": 4.546, "b": 16.541, "c": 11.745}, "sites": [["Cs", "4c", 0, 0.2521, 0.25], ["Ag", "4c", 0, 0.5372, 0.25], ["Th", "4a", 0, 0, 0], ["Te", "4c", 0, 0.9349, 0.25], ["Te", "8f", 0, 0.3726, 0.5484]], "relaxed_in": "r²SCAN+rVV10", "starting_structure": "a calculated one from the Open Quantum Materials Database"}, "values": {"filled_shells": {"Cs 5p": {"electrons_per_atom": 6.0, "centre_eV": -8.34, "lower_mark_eV": -8.5, "upper_mark_eV": -8.2}, "Ag 4d": {"electrons_per_atom": 9.9, "centre_eV": -3.91, "lower_mark_eV": -4.3, "upper_mark_eV": -2.2}, "Th 6d": {"electrons_per_atom": 2.4, "centre_eV": null, "lower_mark_eV": null, "upper_mark_eV": -1.1}, "Th 5f": {"electrons_per_atom": 0.6, "centre_eV": -0.98, "lower_mark_eV": -3.6, "upper_mark_eV": -0.4}, "Te 5s": {"electrons_per_atom": 1.7, "centre_eV": -10.36, "lower_mark_eV": -10.8, "upper_mark_eV": -8.4}, "Te 5p": {"electrons_per_atom": 4.6, "centre_eV": -1.76, "lower_mark_eV": -3.7, "upper_mark_eV": -0.5}}, "shares_within_0.3_eV_of_the_valence_band_top_percent": {"Te 5p": 71, "Th 5f": 12, "Ag 4d": 12, "Th 6d": 3, "the rest": 2}, "shares_within_0.3_eV_of_the_conduction_band_bottom_percent": {"Th 6d": 70, "Te 5p": 9, "Th 5f": 7, "Te 5s": 1, "Ag 4d": 1, "the rest": 12}, "shares_of_the_highest_filled_state_percent": {"Te 5p": 72, "Th 5f": 15, "Ag 4d": 11, "the rest": 1}, "shares_of_the_lowest_empty_state_percent": {"Th 6d": 71, "Te 5p": 8, "Te 5s": 1, "Ag 4d": 1, "the rest": 19}}, "ground_state": {"method": "r²SCAN+rVV10", "program": "our DFT code", "energy_above_hull_meV_per_atom": 0, "magnetic_order": "none"}, "notes_on_the_results": {"notes": ["Part of Th 6d lies far down, among the s bands, which pull its lower mark down to −9.1 eV, and can pull its centre too, which comes out at −2.80 eV, so neither is given as a value.", "The highest energy at which Cs 5p holds most of the states is −8.17 eV, and the next band begins 3.70 eV above that."]}, "run_times": {"this_property": ["Our DFT code, r²SCAN+rVV10 single point with density of states (12 atoms, 108 k-points, 845-point k-mesh for the density of states): 38 s on 16 vCPUs (AMD EPYC)."]}}